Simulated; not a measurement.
{"formula": "Pd5Zn2Al", "space_group": "I4/mmm", "property": "electric field gradients and quadrupole couplings", "method": {"name": "r²SCAN", "program": "our DFT code", "known_error": "In our tests on 74 crystals, 83 quadrupole couplings of various elements lay typically 10% from the measured ones, and within 25% four times in five, though small ones can be far off."}, "notes": ["The gradients are for atoms at rest. Vzz is the tensor's principal value of largest size. A coupling is the size of eQVzz/h, for the isotope's tabulated quadrupole moment Q (Stone, IAEA, INDC(NDS)-0833, 2021). A site's number counts its element's sites in the structure's order.", "The remaining notes are on the crystal's structure and ground state.", "The crystal lies 40 meV per atom above another structure of this formula, one from Alexandria in space group Pbam."], "caution": "Some of these results are doubtful; see the notes after them.", "structure": {"cell": {"a": 4.048, "c": 13.888}, "sites": [["Pd", "2a", 0, 0, 0], ["Pd", "8g", 0, 0.5, 0.1314], ["Zn", "4e", 0, 0, 0.2487], ["Al", "2b", 0, 0, 0.5]], "relaxed_in": "r²SCAN", "starting_structure": "a guess, made by putting other elements into a known structure and scaling its cell"}, "values": {"sites": {"Pd1": {"Vzz_1e21_V_per_m2": -5.01, "asymmetry": 0.0, "isotope": "105Pd", "quadrupole_coupling_size_MHz": 79.9, "highest_NQR_line_MHz": 24.0}, "Pd2": {"Vzz_1e21_V_per_m2": -5.9, "asymmetry": 0.57, "isotope": "105Pd", "quadrupole_coupling_size_MHz": 94.2, "highest_NQR_line_MHz": 26.8}, "Zn": {"Vzz_1e21_V_per_m2": -1.12, "asymmetry": 0.0, "isotope": "67Zn", "quadrupole_coupling_size_MHz": 3.29, "highest_NQR_line_MHz": 0.987}, "Al": {"Vzz_1e21_V_per_m2": -0.34, "asymmetry": 0.0, "Vzz_axis": "along c", "isotope": "27Al", "quadrupole_coupling_size_MHz": 1.2, "highest_NQR_line_MHz": 0.361}}}, "ground_state": {"method": "r²SCAN", "program": "our DFT code", "energy_above_hull_meV_per_atom": 40, "magnetic_order": "none"}, "notes_on_the_results": {"notes": ["At Al, a coarser mesh of k-points changes the gradient by 9%.", "By Löwdin's projections, Al's p orbital along the axis of Vzz holds 0.77 electrons, and the two across it 0.70 each on average. These counts move charge from anions to cations, so they compare only between sites with like neighbours, and to about 0.03 electron. In our tests an imbalance of under 0.2 electron followed the gradient poorly.", "The gradient at Pd1 and Pd2 is what is left of large parts that cancel. In our repeats of gradients over 0.3 × 10²¹ V/m² that passed our other checks, our DFT code's and VASP's sizes differed by over a quarter at 3 of 36 sites of Pd and 12 of 55 of Pt.", "At Pd1, Pd2 and Zn, a coarser mesh of k-points may change the gradient by up to a quarter, or by 0.04 × 10²¹ V/m² where it is small."]}, "run_times": {"this_property": ["Our DFT code, r²SCAN single point with electric field gradients (8 atoms, 3,456 k-points): 10 s on 16 vCPUs (AMD EPYC).", "Our DFT code, r²SCAN single point with electric field gradients (8 atoms, 1,728 k-points): 44 s on 4 vCPUs (Intel Xeon).", "Our DFT code, r²SCAN single point (8 atoms, 800 k-points): 20 s on 4 vCPUs (Intel Xeon).", "Together these used 6.9 vCPU-minutes."]}}